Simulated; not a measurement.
{"formula": "Ba2Cu2SbAs", "space_group": "P-6m2", "property": "Mössbauer parameters", "of": {"nucleus": "121Sb"}, "method": {"name": "r²SCAN+rVV10", "program": "dft", "known_error": "In our tests its isomer shifts missed 16 measured ones by 0.5 mm/s on average, and its quadrupole couplings missed 83 measured ones of various elements, three of them Sb's, by 10% in the median."}, "notes": ["The parameters are for atoms at rest. Velocities are for the γ ray of 37.13 keV. The coupling is eQVzz, for the ground level's tabulated quadrupole moment Q of −543 mb (Stone, IAEA, INDC(NDS)-0833, 2021).", "The isomer shift is against InSb, from the density at the nucleus by a straight line that is fitted to the measured shifts of 16 sites. In our tests that line put InSb itself at +0.47 mm/s, and not at zero. How well it ranks similar crystals hasn't been tested.", "Spin–orbit coupling is left out, which can move the gradients at and beside Sb. In our tests it moved some heavy elements' by next to nothing, and Bi's in Bi₂Se₃ by over half."], "structure": {"cell": {"a": 4.45, "c": 9.359}, "sites": [["Ba", "2g", 0, 0, 0.2398], ["Cu", "1c", "1/3", "2/3", 0], ["Cu", "1f", "2/3", "1/3", 0.5], ["Sb", "1d", "1/3", "2/3", 0.5], ["As", "1e", "2/3", "1/3", 0]], "relaxed_in": "r²SCAN+rVV10", "starting_structure": "a calculated one from the Open Quantum Materials Database"}, "values": {"sites": {"Sb": {"isomer_shift_mm_per_s": 1.8, "quadrupole_coupling_mm_per_s": 2.43, "Vzz_1e21_V_per_m2": -5.54, "asymmetry": 0, "Vzz_axis": "along c"}}}, "ground_state": {"method": "r²SCAN+rVV10", "program": "dft", "energy_above_hull_meV_per_atom": 17, "magnetic_order": "none"}, "notes_on_the_results": {"notes": ["By Löwdin's projections, Sb's valence shell holds 1.52 s and 4.06 p electrons, of which the p orbital along the axis of Vzz holds 1.39 electrons, and the two across it 1.33 each on average. These counts move charge from anions to cations, so they compare only between sites with like neighbours, and to about 0.03 electron. In our tests an imbalance of under 0.2 electron followed the gradient poorly. In a few test crystals an s electron was worth about −19 mm/s of shift, and a p electron +1."]}, "run_times": {"this_property": ["r²SCAN+rVV10 single point with electric field gradients (6 atoms, 2,916 k-points): 20 s on 16 vCPUs (AMD EPYC).", "r²SCAN+rVV10 single point with electric field gradients (6 atoms, 1,372 k-points): 42 s on 4 vCPUs (AMD EPYC).", "r²SCAN+rVV10 single point (6 atoms, 726 k-points): 34 s on 4 vCPUs (AMD EPYC).", "Together these used 10 vCPU-minutes."]}}